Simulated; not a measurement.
{"formula": "Ta3Nb3Sn2", "space_group": "Pmm2", "property": "orbital make-up of the electronic states", "method": {"name": "r²SCAN, with Löwdin's projections of the states", "program": "our DFT code", "known_error": "In our tests on 61 crystals, our DFT code and VASP agreed within 0.05 eV on a centre and 1 point on a share nine times in ten, but another choice of orbitals often changes a share by 10 to 60% of itself, and typically moves a centre by 0.1 eV, or by 0.3 for an early metal's d and 0.7 for a metal's p."}, "notes": ["Our DFT code projects the states on free atoms' orbitals, made orthogonal by Löwdin's method, and our own script averages over energy, so counts and shares are approximate.", "A shell's centre is the mean energy of the middle 80% of its filled states, over all its element's atoms, and its marks are the means around their 10% and 90% points. Its count includes its share of the bonds, so a formally empty shell has one too.", "Energies are from the Fermi level, and states are counted down to −17 eV. A shell may have gaps between its marks, so its centre is a mean and needn't be a level. Weight in a distant band can pull a mark far out, and the centre too.", "Densities of states are of both spins, and are converged to about 5%, except beside narrow peaks and in dips. Those at the Fermi level are averaged over about 0.1 eV, so beside a steep edge they take in its tail.", "The rest of the states lies in shells that aren't named, such as most elements' outer s, or in no orbital, as between the atoms. Most metals' empty p shells aren't projected on, so their neighbours' counts and shares take in part of that weight.", "These states are calculated without spin–orbit coupling, which would split Sn 5p and Ta 5d."], "values": {"filled_shells": {"Ta 5d": {"electrons_per_atom": 4.0, "centre_eV": -1.85, "lower_mark_eV": -4.4, "upper_mark_eV": -0.3}, "Nb 4d": {"electrons_per_atom": 4.3, "centre_eV": -1.83, "lower_mark_eV": -4.4, "upper_mark_eV": -0.3}, "Sn 5s": {"electrons_per_atom": 1.2, "centre_eV": -8.47, "lower_mark_eV": -9.3, "upper_mark_eV": -5.4}, "Sn 5p": {"electrons_per_atom": 2.9, "centre_eV": -3.37, "lower_mark_eV": -5.2, "upper_mark_eV": -1.1}}, "states_at_the_fermi_level_per_eV_per_atom": 1.13, "mean_states_per_eV_per_atom_in_ranges_from_the_fermi_level": {"−1.5 to 0 eV": 1.0, "−0.3 to 0 eV": 1.3, "0 to 0.3 eV": 0.79, "0 to 1.5 eV": 0.47}, "shares_at_the_fermi_level_percent": {"Nb 4d": 44, "Ta 5d": 42, "Sn 5p": 5, "Sn 5s": 1, "the rest": 8}, "states_at_the_fermi_level_per_eV_per_atom_of_its_element": {"Ta 5d": 1.27, "Nb 4d": 1.34, "Sn 5s": 0.027, "Sn 5p": 0.24}}, "structure": {"cell": {"a": 5.235, "b": 5.358, "c": 5.303}, "sites": [["Ta", "1a", 0, 0, 0], ["Ta", "2h", 0.5, 0.247, 0.2416], ["Nb", "1a", 0, 0, 0.4876], ["Nb", "2f", 0.2537, 0.5, 0.7445], ["Sn", "1b", 0, 0.5, 0.2447], ["Sn", "1c", 0.5, 0, 0.7416]], "relaxed_in": "r²SCAN", "starting_structure": "a calculated one from the Open Quantum Materials Database"}, "ground_state": {"method": "r²SCAN", "program": "our DFT code", "energy_above_hull_meV_per_atom": 2, "magnetic_order": "none"}, "notes_on_the_results": {"notes": ["Within 1.5 eV of the Fermi level the density of states, per eV and atom and averaged over about 0.1 eV, is highest (1.39) at −0.20 eV. It stays above half of that from −0.88 to +0.18 eV. Within 1.5 eV of the Fermi level it is lowest (0.24) at +0.50 eV."]}, "run_times": {"this_property": ["Our DFT code, r²SCAN single point with density of states (8 atoms, 7×7×7 k-mesh, 2,028-point k-mesh for the density of states): 37 s on 16 vCPUs (AMD EPYC)."]}}